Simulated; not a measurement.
{"formula": "La2YIr", "space_group": "Pnma", "property": "magnetic ground state among collinear orders", "method": {"name": "r²SCAN", "program": "dft", "known_error": "On metals with no moment on V to Ni or in an f shell in our tests, it told rightly whether a magnet has a net moment or is an antiferromagnet in 4 of 7, gave moments to 7 of 18 that have no magnetic order, and made weak magnets' moments several times too large. Its competing phases and elements may have used any of our builds. Put on one zero, their energies agreed within 0.13 meV per atom in nine of ten, but about one magnetic run in fifty ended in another state."}, "notes": ["The moments are spins alone, and a site's is that within a sphere whose radius is about 0.4 of its atom's shortest bond.", "The values with spin–orbit coupling rest on a further run, with no atom moved and the spins started along c. All the others leave it out."], "caution": "Some of these results are doubtful; see the notes after them.", "structure": {"cell": {"a": 7.351, "b": 10.244, "c": 6.459}, "sites": [["La", "8d", 0.1703, 0.0696, 0.1779], ["Y", "4c", 0.0425, 0.25, 0.6602], ["Ir", "4c", 0.376, 0.25, 0.4432]], "relaxed_in": "r²SCAN", "starting_structure": "a calculated one from the Alexandria database"}, "values": {"magnetic_order": "ferromagnetic", "kind_of_order_is_decided_in_this_method": false, "net_moment_μB_per_formula_unit": 0.45, "magnetisation_T": 0.043, "site_moments_μB": {"La": 0.05, "Y": 0.05}, "spin_polarisation_at_fermi_level_percent": -6, "with_spin_orbit": {"net_spin_moment_μB_per_formula_unit": 0.4}, "without_it_on_the_same_k_points": {"net_spin_moment_μB_per_formula_unit": 0.43}, "list_of_orders": [{"order": "parallel spins", "energy_meV_per_magnetic_atom": 0}, {"order": "no moments", "energy_meV_per_magnetic_atom": 4.2}]}, "ground_state": {"method": "r²SCAN", "program": "dft", "energy_above_hull_meV_per_atom": 29}, "notes_on_the_results": {"notes": ["By their coarse meshes of k-points, the list's energies can be several meV off.", "The polarisation is averaged over about 0.1 eV, and is negative since it favours the minority spin.", "The magnetic order is undecided, since a rougher run with opposed spins, which are slight within the atomic spheres, ended near or below parallel spins and wasn't followed up. The values are for the lowest of the other states. DFT often gives a metal weak moments that the real one lacks, so this one's may not be real.", "No state is clearly lower than this one, of those found from ten collinear starts. The list's distances and energies, per La or Y atom, are from rougher runs with fewer k-points, on the structure relaxed from parallel spins. With the two compared states relaxed and with the full k-points, the best other state lies 4.2 meV per La or Y atom higher. One rougher run, whose opposed spins are slight within the atomic spheres, ended 0.8 meV per La or Y atom above parallel spins, and isn't counted among the other states. So parallel spins may lead by less or not at all."]}}